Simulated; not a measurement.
{"formula": "La6HfO12", "space_group": "R-3", "property": "vacancy", "of": {"defect": "O vacancy", "site": ["O", "18f", 0.0427, 0.2278, 0.4029], "charge": 0}, "method": {"name": "r²SCAN supercell, relaxed in a fixed cell", "program": "dft", "known_error": "In 25 pure metals the vacancy's energy was 0.3 eV from the measured one on average and up to 1.1 eV off, and O's in twelve oxides 0.8 eV and up to 1.9; no alloy or metallic compound was checked, and of magnetic compounds only two oxides, whose O vacancies were 0.3 and 0.9 eV too high."}, "notes": ["It is in a ferromagnetic supercell of 57 atoms that repeats every 9.9 Å.", "An element's sites are numbered in the order in which the structure lists them.", "The values leave out spin–orbit coupling.", "The remaining notes are on the crystal's structure and ground state.", "r²SCAN can give a metal moments that are too large, or that the real one lacks, and can choose the wrong order."], "caution": "The crystal's structure or ground state is in some doubt; see the notes after the results.", "values": {"formation_energy_with_its_atom_put_in_its_element_eV": -0.62, "the_same_with_no_atom_moved_eV": 0.94, "element_as": "O₂ molecules", "change_of_net_moment_muB": -4.3}, "structure": {"cell": {"a": 10.412, "c": 9.898}, "sites": [["La", "18f", 0.0568, 0.2631, 0.657], ["Hf", "3a", 0, 0, 0], ["O", "18f", 0.0427, 0.2278, 0.4029], ["O", "18f", 0.0408, 0.1935, 0.8939]], "relaxed_in": "r²SCAN", "starting_structure": "a calculated one from the Alexandria database"}, "ground_state": {"method": "r²SCAN", "program": "dft", "energy_above_hull_meV_per_atom": 96, "magnetic_order": "ferromagnetic"}, "notes_on_the_results": {"notes": ["Of the sites that DFT relaxed, the cheapest is O1. Since its energy is below zero, the perfect crystal would give up some O to the element.", "Relaxing moves the nearest atoms: 4 La by 0.07 to 0.22 Å outwards; 1 O by 0.87 Å inwards. That counts only the distance from the site, and the whole move is up to 1.70 Å. The distances that shorten by 0.4 Å or more, to under 3.6 Å, are 1 La–O from 4.47 to 2.90 Å, 1 O–O from 3.60 to 1.48 Å, 1 Hf–O from 4.55 to 3.41 Å, 1 O–O from 4.07 to 2.95 Å, 1 O–O from 3.55 to 3.02 Å and 1 O–O from 5.05 to 3.47 Å. One further O atom moves by 0.7 Å.", "The vacancy is set against the supercell relaxed without it, which lies 0.03 eV under the undistorted crystal. A learned potential (PET-OMat) gave DFT its first guesses. It also pushed the atoms around this vacancy to look for other minima, and the lowest that it reached in that way led DFT to the form that counts. Such a search can miss a still lower one. Also relaxed: O1 from its first guess, 0.22 eV higher (its largest move is O's 0.23 Å); O2, 0.31 eV higher (its largest move is O's 0.30 Å). That comparison is only on the relaxation's coarser k-points.", "The remaining notes are on the crystal's structure and ground state.", "The ground state's Fermi level lies about 0.2 eV below a gap of about 4.5 eV, with 2 holes between them for every 19 atoms. The crystal's carriers and moments are those of holes in its anions' p bands. A functional without exact exchange spreads such holes too far, and so can a hybrid on the same symmetric structure. A real crystal would probably trap them, on single anions or in bonds between two, and not be a magnetic metal."]}, "run_times": {"this_property": ["The learned potential PET-OMat, relaxations of a supercell with a vacancy (56 atoms, 2 defect positions): 33 s on 16 vCPUs (AMD EPYC).", "r²SCAN relaxation in a fixed cell, 5 runs (18 k-points, spin-polarised): from 1.9 min (56 atoms, 7 steps) to 4.7 min (56 atoms, 17 steps) on 16 vCPUs (AMD EPYC), summing to 15 min.", "r²SCAN single point, 4 runs (spin-polarised): from 56 s (56 atoms, 18 k-points) to 2.8 min (19 atoms, 540 k-points) on 16 vCPUs (AMD EPYC), summing to 5.8 min.", "r²SCAN single point (19 atoms, 54 k-points, spin-polarised): 20 s on 4 vCPUs (AMD EPYC).", "r²SCAN single point, 2 runs (180 k-points, spin-polarised): 4.3 min (56 atoms) and 7.2 min (57 atoms) on 32 vCPUs (AMD EPYC).", "Together these used 12 vCPU-hours.", "Its runs, timed or not, include those on the perfect crystal, but not any shared ones behind its element's energy."]}}